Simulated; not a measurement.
{"formula": "Rb6VP4", "space_group": "P6_3mc", "property": "Bader charges", "method": {"name": "r²SCAN+rVV10, with Bader's analysis of the density", "program": "our DFT code", "known_error": "In our tests on over 100 crystals, our DFT code's and VASP's mean charges of an element differed by 0.01 e in the median, and by about 0.3 e at most, in perchlorates, where our DFT code's match a calculation with all the electrons."}, "notes": ["A Bader charge is not an oxidation state: in a salt it's usually smaller, and in an alloy it also counts how the atoms share the space.", "Our own script averages the atoms' charges, and gives any maximum of the density on a bond between two like atoms of a non-metal or metalloid to those atoms.", "Electrons between the atoms, as in an electride, count as an atom's unless the density has a maximum there.", "The remaining notes are on the crystal's structure and ground state.", "r²SCAN+rVV10 can give a metal moments that are too large, or that the real one lacks, and can choose the wrong order."], "structure": {"cell": {"a": 10.269, "c": 8.292}, "sites": [["Rb", "6c", 0.1445, 0.8555, 0], ["Rb", "6c", 0.4666, 0.5334, 0.3131], ["V", "2b", "1/3", "2/3", 0.7081], ["P", "2b", "1/3", "2/3", 0.9809], ["P", "6c", 0.211, 0.789, 0.6206]], "relaxed_in": "r²SCAN+rVV10", "starting_structure": "a calculated one from the Alexandria database"}, "values": {"mean_charges_e": {"Rb": 0.74, "V": 1.29, "P": -1.43}, "mean_basin_volumes_Å3": {"Rb": 30.4, "V": 11.4, "P": 42.8}}, "ground_state": {"method": "r²SCAN+rVV10", "program": "our DFT code", "energy_above_hull_meV_per_atom": 8, "magnetic_order": "ferromagnetic"}, "notes_on_the_results": {"notes": ["The basins leave out 4% of the cell, where the density is under 0.001 electrons per bohr³.", "The remaining notes are on the crystal's structure and ground state.", "The ground state's Fermi level lies about 0.3 eV below a gap of about 0.5 eV, with 2 holes between them for every 22 atoms."]}, "run_times": {"this_property": ["Our DFT code, r²SCAN+rVV10 single point with Bader charges (22 atoms, 6×6×6 k-mesh, spin-polarised): 3.7 min on 16 vCPUs (Intel Xeon)."]}}